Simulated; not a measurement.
{"formula": "BeCN2", "space_group": "I-4m2", "property": "Seebeck coefficient against doping and temperature", "of": {"carriers": "holes"}, "method": {"name": "Boltzmann equation at a constant relaxation time, on HSE06's bands with spin–orbit coupling, as our own script fitted them to its levels and r²SCAN's", "program": "The DFT code and BoltzTraP2 26.3.1", "known_error": "In our only tests with gaps over 1 eV in r²SCAN, on three oxides and TiCoSb, whose gaps reach 2.2 eV, it fell short of all 14 measured coefficients, typically by a third."}, "notes": ["BoltzTraP2 interpolated the bands from 394 k-points that symmetry leaves distinct, and misses further points near the edges by about 1 meV.", "Each mass is that of one parabolic band with as many holes and the same conductivity or Seebeck coefficient.", "The values without an axis are for grains of all orientations side by side.", "While one sign of carrier conducts, the coefficient depends on how the relaxation time changes with energy, and not on its length. The second set of values has scattering in proportion to the density of states, which in doped crystals missed measurements by more, nearly always falling short, and sometimes had the wrong sign.", "Doping only moves the Fermi level in the static crystal's bands, which is crude at 10²¹ per cm³. Phonon drag and polarons are left out, and whether the crystal can be so doped or so heated isn't calculated.", "The remaining notes are on the crystal's structure and ground state.", "The gap in r²SCAN is typically 20 to 30% too narrow, by our tests."], "caution": "Some of these results are doubtful; see the notes after them.", "values": {"net_doping_per_cm3": [1e+18, 1e+19, 1e+20, 1e+21], "seebeck_coefficient_microvolt_per_K": {"300 K": [603, 405, 213, 64], "600 K": [688, 490, 294, 118], "900 K": [738, 540, 343, 158]}, "seebeck_coefficient_with_scattering_by_density_of_states_microvolt_per_K": {"300 K": [549, 353, 172, 44], "600 K": [644, 446, 252, 85], "900 K": [693, 495, 299, 118]}, "seebeck_coefficient_by_axis_microvolt_per_K": {"a": {"300 K": [608, 410, 218, 68], "600 K": [694, 496, 299, 123], "900 K": [745, 547, 350, 165]}, "c": {"300 K": [599, 402, 210, 62], "600 K": [684, 486, 290, 113], "900 K": [732, 534, 337, 152]}}, "conductivity_over_relaxation_time_1e18_per_ohm_m_s": {"300 K": [0.036, 0.36, 3.6, 34], "600 K": [0.035, 0.35, 3.5, 33], "900 K": [0.034, 0.34, 3.3, 32]}, "conductivity_over_relaxation_time_by_axis_1e18_per_ohm_m_s": {"a": {"300 K": [0.022, 0.22, 2.2, 22], "600 K": [0.022, 0.22, 2.2, 22], "900 K": [0.022, 0.22, 2.2, 22]}, "c": {"300 K": [0.065, 0.65, 6.4, 58], "600 K": [0.061, 0.61, 6.0, 56], "900 K": [0.057, 0.57, 5.7, 54]}}, "fermi_level_below_the_valence_band_top_eV": {"300 K": [-0.11, -0.05, 0.02, 0.16], "600 K": [-0.28, -0.16, -0.04, 0.14], "900 K": [-0.47, -0.29, -0.11, 0.12]}, "conductivity_mass_in_electron_masses": {"300 K": [0.78, 0.78, 0.79, 0.83], "600 K": [0.81, 0.81, 0.81, 0.85], "900 K": [0.84, 0.84, 0.84, 0.87]}, "seebeck_mass_in_electron_masses": {"300 K": [2.3, 2.3, 2.3, 2.2], "600 K": [2.3, 2.3, 2.2, 2.2], "900 K": [2.2, 2.2, 2.2, 2.2]}, "highest_power_factor_over_relaxation_time_1e10_W_per_m_K2_s": {"300 K": 19, "600 K": 47, "900 K": 80}, "doping_at_that_power_factor_per_cm3": {"300 K": 3e+20, "600 K": 7e+20, "900 K": 1e+21}, "seebeck_coefficient_at_that_power_factor_microvolt_per_K": {"300 K": 141, "600 K": 146, "900 K": 158}, "gap_of_these_bands_eV": 5.0}, "structure": {"cell": {"a": 2.97, "c": 8.571}, "sites": [["Be", "2a", 0, 0, 0], ["C", "2c", 0, 0.5, 0.25], ["N", "4f", 0, 0.5, 0.1076]], "relaxed_in": "r²SCAN", "starting_structure": "a calculated one from the Alexandria database"}, "ground_state": {"method": "r²SCAN", "program": "dft", "energy_above_hull_meV_per_atom": 57, "magnetic_order": "none"}, "notes_on_the_results": {"notes": ["The bands are r²SCAN's, corrected by a fit to HSE06's own levels at 68 k-points. Near the edges the fit misses a point that is left out of it by about 1 meV, on average.", "The bands have a gap of 5.00 eV, against a gap of 4.12 eV in r²SCAN with spin–orbit coupling.", "Within 0.3 eV of their top, the valence bands have maxima at the zone-boundary point k = (0, 0, 1) (one valley, shared by 2 bands). Here k is in the reciprocal axes of the conventional cell. Valleys with a barrier of under 15 meV between them count as one.", "The highest power factor is sought among the dopings of 10¹⁷ to 10²¹ per cm³ that give the coefficient the carriers' own sign, and leave the Fermi level within 0.5 eV of the gap. At 900 K it is still rising at one of those limits.", "The remaining notes are on the crystal's structure and ground state.", "The crystal lies 57 meV per atom above another structure of this formula, one from our own calculations in space group Cmc2_1."]}, "run_times": {"this_property": ["r²SCAN+SOC single point with band energies, 4 runs (4 atoms, 243 k-points): from 6 s (bands at 20 k-points) to 11 s (bands at 178 k-points) on 4 vCPUs (AMD EPYC), summing to 35 s.", "Gaussian-process model of a hybrid's correction to the bands, 3 runs: 1 to 2 s each on 4 vCPUs (AMD EPYC), summing to 4 s.", "HSE06+SOC single point with band energies, 2 runs (4 atoms, 147 k-points, light settings): 11 s (bands at 20 k-points) and 12 s (bands at 28 k-points) on 16 vCPUs (AMD EPYC).", "BoltzTraP2, band interpolation and Boltzmann transport (4 atoms, 8 bands, 394 irreducible k-points): 11 s on 4 vCPUs (AMD EPYC).", "BoltzTraP2, band interpolation and search for valleys (4 atoms, 8 bands, 394 irreducible k-points): 8 s on 4 vCPUs (AMD EPYC).", "Together these used 10 vCPU-minutes."]}}